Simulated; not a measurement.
{"formula": "MgPtAl3", "space_group": "P2_1/m", "property": "Bader charges", "method": {"name": "r²SCAN, with Bader's analysis of the density", "program": "our DFT code", "known_error": "In our tests on over 100 crystals, our DFT code's and VASP's mean charges of an element differed by 0.01 e in the median, and by about 0.3 e at most, in perchlorates, where our DFT code's match a calculation with all the electrons."}, "notes": ["Sites are numbered by element in the order of the structure's list, and are given only where an element's atoms differ by 0.05 e or more.", "A Bader charge is not an oxidation state: in a salt it's usually smaller, and in an alloy it also counts how the atoms share the space.", "Our own script averages the atoms' charges, and gives any maximum of the density on a bond between two like atoms of a non-metal or metalloid to those atoms.", "Electrons between the atoms, as in an electride, count as an atom's unless the density has a maximum there.", "The values leave out spin–orbit coupling."], "structure": {"cell": {"a": 6.363, "b": 3.815, "c": 7.645, "beta": 107.76}, "sites": [["Mg", "2e", 0.1717, 0.25, 0.1725], ["Pt", "2e", 0.4945, 0.25, 0.7508], ["Al", "2e", 0.0843, 0.25, 0.6404], ["Al", "2e", 0.6493, 0.25, 0.4789], ["Al", "2e", 0.6661, 0.25, 0.0967]], "relaxed_in": "r²SCAN", "starting_structure": "a calculated one from the Alexandria database"}, "values": {"mean_charges_e": {"Mg": 1.51, "Pt": -4.43, "Al": 0.97}, "charges_of_unlike_sites_e": {"Al1": 0.15, "Al2": 1.69, "Al3": 1.08}, "mean_basin_volumes_Å3": {"Mg": 7.8, "Pt": 38.8, "Al": 13.9}}, "ground_state": {"method": "r²SCAN", "program": "our DFT code", "energy_above_hull_meV_per_atom": 66, "magnetic_order": "none"}, "run_times": {"this_property": ["Our DFT code, r²SCAN single point with Bader charges (10 atoms, 540 k-points): 18 s on 16 vCPUs (AMD EPYC)."]}}